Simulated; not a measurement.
{"fragment": "SiH2SiH2", "formula": "Si2H4", "covered_by": "O*, 8 in the cell, or 5.9 a nm²", "face": "Mo₃Si(110)", "about": "Part of a network of reactions for the thermal atomic layer deposition of Mo3Si on itself. The slab was cut from the crystal at rev-vdW-DF2's lattice (a = 4.891 Å), and is 6.7 Å thick, with its lowest 44% of atoms held and Si outermost. In rev-vdW-DF2 it had the lowest surface energy of 15 endings of 5 low-index faces that aren't polar, each in its smallest cell, at chemical potentials midway between those of the film's equilibria with its two neighbouring solids. In rev-vdW-DF2's tests of this slab with Cl, CO and an adatom, a finer k-mesh than the energies' moved an energy of adsorption by up to 0.008 eV (0.5%), a wider cell (where the site was the same) by 0.005 eV (0.3%), and more held layers by 0.05 eV (3.1%), where the percentages are of those energies' mean size.", "method": "Plane-wave PAW DFT in our DFT code. rev-vdW-DF2 made the structures and vibrations, from starts that learned potentials proposed, and r²SCAN+rVV10, optB88-vdW and RPBE are single points on those structures. optB88-vdW is close kin to rev-vdW-DF2, so their agreement shows little. RPBE has no dispersion, so it binds large fragments too weakly, to the slab and to each other. A star marks what is adsorbed. Energies are electronic, with no zero-point energy unless they say so. PET-MAD ran with D3 dispersion. The slab is Mo48Si24, with its lowest 32 atoms held, in a cell of 1.35 nm² by 22.5 Å, with a dipole correction. Its k-mesh is 2×2 shifted for structures and 3×3 shifted for energies, which are extrapolated from a Gaussian smearing of 0.2 eV. Each energy had a search for lower electronic states. rev-vdW-DF2's also tested for a magnet, and the other methods have spin only where it found one. In a bond or a structure the slab's atoms are marked (s) and the layer's (l), and z is from the slab's highest atom under the layer alone. Atoms count as bonded within 1.22 times the sum of their covalent radii plus 0.1 Å, and hollows of different stacking aren't told apart. Wavenumbers are with the slab held still, so by the reduced mass the stretch of a bond to one of its atoms is too low, by up to about half where that atom is much the lighter. The layer is held still too, so the stretch of a heavy atom's bond to one of its light atoms can be several times too low. The layer's copies are spectators, and whatever the equation names is added to them. Every structure has that same count, which stay whole on the slab but are arranged anew, and its energy is taken against the layer alone, as its own search arranged it, which needn't be the lowest way. What is added can squeeze the spectators into the rest of a small cell, which can cost more than on a wide face at this coverage. Only a metal atom that is added, bare or in a complex, may bond to spectators, and not if one of its ligands is their like. Any other bond to one counts as another species, and so as another step. Whether such a layer would form, or last at a process's temperature, isn't tested here.", "the_layer_alone_in_rev-vdW-DF2": {"copies_by_their_bonds": {"O to 2 Mo and 1 Si": 8}}, "known_errors": ["Against 9 binding energies of H, O and small molecules on Ru, Rh and Ir, derived from measurements, the mean absolute error was 0.33 eV (29% of the mean size) in rev-vdW-DF2, 0.49 (43%) in r²SCAN+rVV10, 0.33 (29%) in optB88-vdW and 0.29 (25%) in RPBE. In rev-vdW-DF2, all of them were too strong. RPBE's error is mostly that of NH₃ and two alkanes, which it binds too weakly or not at all. In rev-vdW-DF2, 7 differences between them of over 0.2 eV (0.61 on average) were 25% off, and 100% had the right sign. So rev-vdW-DF2 missed our pass mark (0.2 eV and 25%, with differences under 50% off and 85% right in sign). Trends between faces are barely tested. No measured case had a halogen, a precursor or a large ligand, or was on Mo or a compound.", "That check is of clean faces. Among spectators only two values were checked, water's binding among O on Ru and CO's barrier to burning among O on Rh (with 0.44 of a layer, against the measured 0.5), and the mean absolute error was 0.18 eV (20% of the mean size) in rev-vdW-DF2, 0.33 (37%) in r²SCAN+rVV10, 0.18 (21%) in optB88-vdW and 0.27 (30%) in RPBE. These are too few for a pass.", "A lower arrangement may exist. A fragment that is no step's reactant has seldom had such a start.", "Of 161 random states and tops on covered faces, a search twice as long from another seed found one lower by over 0.1 eV for 29 (18%), by 1.12 eV at most, and only a higher one for 25. It found one for 1 of the 2 that had none.", "In 14 random cases with no spin in the narrower cells, VASP's r²SCAN+rVV10 gave the saddles' heights over their two ends within 0.008 eV of this program's on average (1.0% of their mean size), and 0.04 eV at worst."], "search": "The learned potential PET-MAD relaxed 64 starts, and then 80 changes to the lowest. Some were set aside, as it broke up (16 starts); it bonded to a spectator (7 starts). Another learned potential relaxed the lowest again. DFT relaxed 3 of the proposed structures.", "reaction": "2 SiH4(g) → SiH2SiH2* + 2 H2(g)", "its_energy_eV": {"covered": {"rev-vdW-DF2": -1.47, "r²SCAN+rVV10": -1.69, "optB88-vdW": -1.23, "RPBE": -0.62, "range": "1.07 eV, 85% of their mean size (0.46 eV without RPBE)", "signs": "agree"}, "clean": {"rev-vdW-DF2": -1.85, "r²SCAN+rVV10": -2.02, "optB88-vdW": -1.5, "RPBE": -1.08}}, "rise_from_the_clean_face_eV": {"rev-vdW-DF2": 0.38, "r²SCAN+rVV10": 0.32, "optB88-vdW": 0.27, "RPBE": 0.46, "range": "0.19 eV, 53% of their mean size (0.11 eV without RPBE)", "signs": "agree"}, "in_rev-vdW-DF2": {"bonded": "Si to 2 Mo and 2 Si; H to 1 Mo; Si to 1 Mo and 1 Si", "bonded_on_the_clean_face": "Si to 2 Mo and 2 Si (×2); H to 1 Mo (×2)", "bonds_to_the_slab_Å": {"Si1–Si(s)": [2.42, 2.67], "Si1–Mo(s)": [2.48, 2.5], "H2–Mo(s)": [1.78], "Si4–Si(s)": [2.32], "Si4–Mo(s)": [2.61]}, "own_bonds_Å": {"Si1–H2": 1.84, "Si1–H3": 1.49, "Si1–Si4": 2.72, "Si4–H5": 1.5, "Si4–H6": 1.49}, "bader_charge_e": -0.1, "bader_charges_e": {"Si1": 0.82, "H2": -0.39, "H3": -0.59, "Si4": 1.31, "H5": -0.62, "H6": -0.62}, "work_function_eV": {"the_layer_alone": 5.3, "with_it": 5.07}, "wavenumbers_cm-1": "97 130 183 267 311 344 449 476 493 498 554 628 714 899 1663 2124 2152 2156", "to_the_nearest_spectators_Å": ["H2–O(l) 2.91", "Si4–O(l) 3.51", "Si4–O(l) 3.70"], "structure_Å": "Si1 0.00 0.00 1.31; H2 1.83 0.08 1.14; H3 0.12 -0.05 2.80; Si4 -2.65 0.38 1.76; H5 -2.99 -0.81 2.60; H6 -2.42 1.57 2.63; Mo(s) -1.59 0.03 -0.59; Mo(s) 1.56 0.34 -0.60; Si(s) -0.02 -2.00 -0.05; Si(s) -0.13 2.29 -0.06; Si(s) -4.07 0.82 -0.02; O(l) 4.00 -1.84 0.80; O(l) -4.77 -2.11 0.50; O(l) -3.79 3.77 0.81"}, "run_times": ["a search for a fragment's layers with the learned potential PET-MAD (104 atoms): 3,660 s on 16 vCPUs (AMD EPYC).", "anneals by molecular dynamics, and relaxations with a learned potential, and not DFT (80 atoms): 89 s on one shared H100.", "relaxations with a learned potential, and not DFT, 2 runs (80 to 86 atoms): 2 s each on one shared H100.", "rev-vdW-DF2 relaxation of a slab in our DFT code, 8 runs (80 to 86 atoms): 62 to 208 s each on 16 vCPUs (AMD EPYC, Intel Xeon).", "rev-vdW-DF2 single point on a slab in our DFT code, with a search for lower electronic states, 3 runs (80 to 86 atoms): 67 to 1,054 s each on 16 vCPUs (AMD EPYC, Intel Xeon).", "a search for a fragment's poses with the learned potential PET-MAD (78 atoms): 190 s on 16 vCPUs (AMD EPYC).", "a search for a fragment's poses among spectators with the learned potential PET-MAD (86 atoms): 421 s on 16 vCPUs (AMD EPYC).", "r²SCAN+rVV10 single point on a slab in our DFT code, with a search for lower electronic states, 2 runs (80 to 86 atoms): 158 to 279 s each on 16 vCPUs (AMD EPYC, Intel Xeon).", "optB88-vdW single point on a slab in our DFT code, with a search for lower electronic states, 2 runs (80 to 86 atoms): 54 to 61 s each on 16 vCPUs (AMD EPYC).", "RPBE single point on a slab in our DFT code, with a search for lower electronic states, 2 runs (80 to 86 atoms): 42 to 64 s each on 16 vCPUs (AMD EPYC).", "rev-vdW-DF2 force constants of an adsorbate by finite differences in our DFT code (86 atoms): 443 s on 16 vCPUs (AMD EPYC)."]}